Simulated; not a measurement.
{"step": "Al(CH3)3* + CuCl* → Al(CH3)3Cl* + Cu*", "face": "θ-CuAl₂(001)", "about": "Part of a network of reactions for the thermal atomic layer deposition of CuAl2 on itself. The slab was cut from the crystal at rev-vdW-DF2's lattice (a = 6.044, c = 4.870 Å), and is 7.1 Å thick, with its lowest 55% of atoms held and Al outermost. In rev-vdW-DF2 it had the lowest surface energy of 29 endings of 9 low-index faces that aren't polar, each in its smallest cell, at chemical potentials midway between those of the film's equilibria with its two neighbouring solids. In rev-vdW-DF2's tests of this slab with Cl, CO and an adatom, a finer k-mesh than the energies' moved an energy of adsorption by up to 0.07 eV (5.8%), a wider cell (where the site was the same) by 0.02 eV (1.8%), and more held layers by 0.10 eV (8.0%), where the percentages are of those energies' mean size. The film is taken to be this form of the crystal, though it may grow in another, or be amorphous.", "method": "Plane-wave PAW DFT in our DFT code. rev-vdW-DF2 made the structures and vibrations, from starts that learned potentials proposed, and r²SCAN+rVV10, optB88-vdW and RPBE are single points on those structures. optB88-vdW is close kin to rev-vdW-DF2, so their agreement shows little, and RPBE has no dispersion, so it binds large fragments too weakly. A star marks what is adsorbed. Each fragment is alone in its cell on a clean face, where a film that grows is crowded and rough. Energies are electronic, with no zero-point energy unless they say so. The slab is Al64Cu24, with its lowest 48 atoms held, in a cell of 1.46 nm² by 27.5 Å, with a dipole correction. Its k-mesh is 3×3 for structures and 3×3 for energies, which are extrapolated from a Gaussian smearing of 0.2 eV. Each energy had a search for lower electronic states. rev-vdW-DF2's also tested for a magnet, and the other methods have spin only where it found one. Wavenumbers are with the slab held still, so by the reduced mass the stretch of a bond to one of its atoms is too low, by up to about half where that atom is much the lighter. Reactants and products are each at their lowest found, and apart, from runs that aren't among those timed here. For a metal complex that any cycle doses, a whole silane, H2, O2, O3 and N2O, that is only among the forms in which it lands from the gas. Atoms count as bonded within 1.22 times the sum of their covalent radii plus 0.1 Å, and hollows of different stacking aren't told apart.", "search": "The learned potential PET-MAD began 18 scans and 40 guesses with the bonds half made, and refined the lowest, which it also tried at 24 other places. Another learned potential climbed from 32 copies of the lowest tops. DFT tried 3 of the lowest paths, and a lower one may exist. Moves between sites and conformers are taken to be faster than the step. One calculator jumped between all these structures, which is the likely cause of any warning on its trajectory's energy.", "known_errors": ["Against 15 barriers of small molecules on Ru, Rh, Ir and NiAl, derived from measurements (three are those of functionals that match molecular beams, one of them RPBE), the mean absolute error was 0.41 eV (46% of the mean size) in rev-vdW-DF2, 0.50 (55%) in r²SCAN+rVV10, 0.35 (39%) in optB88-vdW and 0.16 (18%) in RPBE. On average rev-vdW-DF2 put the 7 from the gas 0.56 eV (77%) too low, the 5 splittings on the surface 0.29 eV (31%) too low and the 3 recombinations 0.28 eV (22%) too high. In rev-vdW-DF2, 29 differences between them of over 0.2 eV (0.87 on average) were 58% off, and 86% had the right sign. So rev-vdW-DF2 missed our pass mark (0.2 eV and 25%, with differences under 50% off and 85% right in sign). RPBE met it. Trends between faces are barely tested. No measured case had a halogen, a precursor or a large ligand, or was on Mo or a silicide.", "In all 26 whole reactions that were checked against tabulated enthalpies (of metal halides, carbonyls and RuO₄), all four methods put the way from the gaseous precursor to the film too far uphill, by a mean 1.6 to 1.9 eV a molecule (47% to 57% of the mean size). Their spread doesn't show this error, and how it's shared among the steps is unknown.", "A random 162 steps were searched again on PET-MAD alone, about three times as hard and from another seed. In rev-vdW-DF2 its top was over 0.1 eV lower (about 14% of a typical barrier) in 24, and that much higher in 11. Only 10 of the lower ones were converged saddles that lead to the products, and those were at most 0.5 eV lower.", "As a test of the program alone, VASP made r²SCAN+rVV10 single points on the same structures for 1099 steps of smaller fragments without spin. Its barriers differed from our DFT code's by a mean 0.004 eV (0.6% of their mean size), and by at most 0.03."], "outcome": "The top is a saddle that was converged on DFT's forces, with a negative curvature along its mode. DFT relaxations from its two sides gave the structures before and after it. Those could stop at 0.05 eV/Å, so either may be a shelf and no true minimum. The Cu–Cl distance is already 2.88 Å in the minimum before this saddle, which is past what counts as a bond. DFT also followed that first stretch, and its top lies 0.57 eV lower in rev-vdW-DF2, though that is no converged saddle.", "top_above_the_reactants_eV": {"rev-vdW-DF2": 0.39, "r²SCAN+rVV10": 0.4, "optB88-vdW": 0.4, "RPBE": 0.4, "range": "0.01 eV, 3% of their mean size (0.01 eV without RPBE)"}, "reaction_energy_eV": {"rev-vdW-DF2": 0.16, "r²SCAN+rVV10": 0.11, "optB88-vdW": 0.08, "RPBE": 0.11, "range": "0.08 eV, 70% of their mean size (0.08 eV without RPBE)", "signs": "agree"}, "rates": {"about": "By transition-state theory, at kT/h over the highest in free energy of the top and the two sides, with no tunnelling, diffusion or count of equivalent paths. Where two fragments meet, a constant is per site, and is to be multiplied by both coverages. The adsorbate's atoms vibrate harmonically on a rigid slab, with imaginary modes and those under 50 cm⁻¹ raised to that, which understates the entropy of what is loosely bound.", "°C": [200, 300, 400], "forward": {"rev-vdW-DF2_zero_point_change_to_the_top_eV": 0.02, "rev-vdW-DF2_prefactor_over_the_top_at_300_°C_per_s": "1.4e+12", "log10_rate_constant_per_s": {"rev-vdW-DF2": [7.8, 8.6, 9.1], "r²SCAN+rVV10": [7.7, 8.5, 9.0], "optB88-vdW": [7.7, 8.5, 9.0], "RPBE": [7.7, 8.5, 9.0], "range": [0.1, 0.1, 0.1], "range_without_RPBE": [0.1, 0.1, 0.1]}}, "backward": {"rev-vdW-DF2_zero_point_change_to_the_top_eV": 0.0, "rev-vdW-DF2_prefactor_over_the_top_at_300_°C_per_s": "1.7e+12", "log10_rate_constant_per_s": {"rev-vdW-DF2": [9.7, 10.2, 10.5], "r²SCAN+rVV10": [9.1, 9.7, 10.1], "optB88-vdW": [8.8, 9.4, 9.8], "RPBE": [9.1, 9.6, 10.0], "range": [0.9, 0.8, 0.7], "range_without_RPBE": [0.9, 0.8, 0.7]}}}, "in_rev-vdW-DF2": {"apart": {"Al(CH3)3*": "Al to 2 Al; C to 1 Al", "CuCl*": "Cu to 4 Al and 1 Cu; Cl to 1 Al", "Al(CH3)3Cl*": "C to 1 Al; Cl to 1 Al", "Cu*": "Cu to 4 Al and 2 Cu"}, "along_the_path": {"before": {"eV_against_the_top_on_the_structures_mesh": -0.57, "parting_Cu14–Cl15_Å": 2.88, "forming_Al1–Cl15_Å": 4.28, "bonded": "Al to 2 Al; Cu to 4 Al and 1 Cu; Cl to 1 Al"}, "top": {"eV_against_the_top_on_the_structures_mesh": 0.0, "parting_Cu14–Cl15_Å": 3.05, "forming_Al1–Cl15_Å": 2.99, "bonded": "Cu to 4 Al and 1 Cu; Cl to 1 Al"}, "after": {"eV_against_the_top_on_the_structures_mesh": -0.35, "parting_Cu14–Cl15_Å": 3.21, "forming_Al1–Cl15_Å": 2.36, "bonded": "Cu to 4 Al and 1 Cu; Cl to 1 Al"}}, "at_the_top": {"bonds_to_the_slab_Å": {"Cu14–Cu(s)": [2.41], "Cu14–Al(s)": [2.5, 2.59, 2.69, 2.75], "Cl15–Al(s)": [2.25]}, "own_bonds_Å": {"Al1–C2": 1.99, "Al1–C6": 1.96, "Al1–C10": 2.14, "Al1–Cu14": 2.52, "C10–Cu14": 2.08}, "bader_charge_e": -1.24, "bader_charges_e": {"Al1": 2.18, "C2": -0.72, "C6": -0.69, "C10": -0.61, "Cu14": -0.55, "Cl15": -0.83}, "work_function_eV": {"clean": 4.06, "with_it": 4.2}, "d_band_centre_of_the_bonded_atoms_when_clean_eV": -3.8, "largest_move_of_a_slab_atom_Å": 0.38, "wavenumbers_cm-1": "82i 33 41 52 66 90 98 121 129 138 156 158 175 179 192 217 263 322 435 549 565 586 591 650 672 696 718 1157 1185 1204 1366 1384 1397 1402 1404 1414 2833 2905 2923 2960 2972 2990 2991 3023 3030", "structure_Å": "Al1 0.00 0.00 3.42; C2 0.40 -1.95 3.33; H3 1.32 -2.18 2.76; H4 -0.42 -2.54 2.89; H5 0.57 -2.30 4.36; C6 0.68 0.82 5.07; H7 0.31 1.85 5.24; H8 1.78 0.87 5.06; H9 0.39 0.20 5.93; C10 -2.03 0.64 3.31; H11 -2.00 -0.15 4.09; H12 -3.01 0.45 2.83; H13 -2.08 1.61 3.83; Cu14 -1.24 0.85 1.39; Cl15 0.98 2.66 2.45; Cu(s) -1.06 1.02 -1.00; Al(s) -3.25 0.09 -0.05; Al(s) -2.10 3.05 0.12; Al(s) 0.08 -0.93 0.23; Al(s) 0.98 2.02 0.29"}}, "doubts": ["Some of these results are doubtful; see the notes after them."], "notes_on_the_results": {"doubts": ["Cu* moves distant atoms of the slab by up to 0.63 Å, so its energy may include a change of the face itself."]}, "run_times": ["a search for a fragment's poses with the learned potential PET-MAD (101 atoms): 683 s on 16 vCPUs (AMD EPYC).", "a search for a step's saddles with the learned potential PET-MAD (103 atoms): 2,569 s on 16 vCPUs (AMD EPYC).", "rev-vdW-DF2 search for a saddle and its ends in our DFT code, with the learned potential PET-MAD choosing the steps, 2 runs (103 atoms): 597 to 1,567 s each on 32 vCPUs (AMD EPYC).", "rev-vdW-DF2 relaxation of a slab in our DFT code (88 atoms): 45 s on 16 vCPUs (AMD EPYC).", "rev-vdW-DF2 single point on a slab in our DFT code, with a search for lower electronic states, 3 runs (88 to 103 atoms): 40 to 387 s each on 16 vCPUs (AMD EPYC).", "r²SCAN+rVV10 single point on a slab in our DFT code, with a search for lower electronic states, 2 runs (88 to 103 atoms): 124 to 232 s each on 16 vCPUs (AMD EPYC).", "optB88-vdW single point on a slab in our DFT code, with a search for lower electronic states, 2 runs (88 to 103 atoms): 56 to 59 s each on 16 vCPUs (AMD EPYC).", "RPBE single point on a slab in our DFT code, with a search for lower electronic states, 2 runs (88 to 103 atoms): 32 to 59 s each on 16 vCPUs (AMD EPYC).", "searches for saddles and their ends with a learned potential, and not DFT (103 atoms): 14 s on one shared H100.", "rev-vdW-DF2 search for a saddle and its ends in our DFT code, with the learned potential PET-MAD choosing the steps (103 atoms): 645 s on 16 vCPUs (AMD EPYC).", "rev-vdW-DF2 force constants of an adsorbate by finite differences in our DFT code, 3 runs (103 atoms): 902 to 1,177 s each on 16 vCPUs (AMD EPYC)."]}